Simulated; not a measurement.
{"formula": "Y6AuTe3S2", "space_group": "C2/m", "property": "Bader charges", "method": {"name": "r²SCAN+rVV10, with Bader's analysis of the density", "program": "our DFT code", "known_error": "In our tests on over 100 crystals, our DFT code's and VASP's mean charges of an element differed by 0.01 e in the median, and by about 0.3 e at most, in perchlorates, where our DFT code's match a calculation with all the electrons."}, "notes": ["A Bader charge is not an oxidation state: in a salt it's usually smaller, and in an alloy it also counts how the atoms share the space.", "Our own script averages the atoms' charges, and gives any maximum of the density on a bond between two like atoms of a non-metal or metalloid to those atoms.", "Electrons between the atoms, as in an electride, count as an atom's unless the density has a maximum there.", "The values leave out spin–orbit coupling."], "values": {"mean_charges_e": {"Y": 1.72, "Au": -2.58, "Te": -1.47, "S": -1.68}, "mean_basin_volumes_Å3": {"Y": 16.2, "Au": 37.8, "Te": 39.1, "S": 28.8}}, "structure": {"cell": {"a": 7.184, "b": 12.41, "c": 7.35, "beta": 108.88}, "sites": [["Y", "4i", 0.2624, 0, 0.7818], ["Y", "8j", 0.2396, 0.1673, 0.2181], ["Au", "2a", 0, 0, 0], ["Te", "2d", 0, 0.5, 0.5], ["Te", "4h", 0, 0.1677, 0.5], ["S", "4g", 0, 0.3341, 0]], "relaxed_in": "r²SCAN+rVV10", "starting_structure": "a calculated one from the Alexandria database"}, "ground_state": {"method": "r²SCAN+rVV10", "program": "our DFT code", "energy_above_hull_meV_per_atom": 30, "magnetic_order": "none"}, "run_times": {"this_property": ["Our DFT code, r²SCAN+rVV10 single point with Bader charges (12 atoms, 288 k-points): 21 s on 16 vCPUs (AMD EPYC)."]}}